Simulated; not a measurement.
{"formula": "Sr3Al2As4", "space_group": "C2/c", "property": "point defect", "of": {"defect": "C on As's site", "site": ["As", "8f", 0.159, 0.0822, 0.5741]}, "method": {"name": "r²SCAN+rVV10 supercell at one k-point, searched from several starting structures in PBEsol, corrected for its size, and set against HSE06's band edges", "program": "VASP 6.6.1, with our DFT code for the band edges and the permittivity, and pydefect 0.10.1 for the correction", "known_error": "Twenty-four acceptors' levels were 0.26 eV from measured ones on average, and mostly too deep, and localised holes were up to 0.8 eV too deep; formation energies were 0.5 eV off for Schottky and Frenkel pairs, nearly all in halides, and a like calculation of neutral oxygen vacancies was 0.8 eV off."}, "notes": ["Charges from +3 to −1 were calculated, in a supercell of 54 atoms whose images lie 10.4 Å apart. There, at one mean-value k-point, away from Γ, VASP relaxed 17 defect structures with PBEsol, and then, with r²SCAN+rVV10, the best at each charge that the defect held. A relaxation stops, often at its first step in the second functional, once it is predicted to gain under 4 meV more in the first or 8 meV in the second, and that gain is counted. One that runs out of steps may have up to 50 meV left. The size correction (after Kumagai and Oba) uses a static permittivity of 13.6 to 17.4 by axis. Of two sites it is on the one that is lowest at a charge of −1, by 0.73 eV in PBEsol. Its other charges were started only there, and on another site its levels may differ.", "Only the nearest neighbours are listed, so longer bonds may be left out.", "The remaining notes are on the crystal's structure and ground state.", "The gap in r²SCAN+rVV10 is typically 20 to 30% too narrow, by our tests."], "caution": "Some of these results are doubtful; see the notes after them.", "structure": {"cell": {"a": 13.5, "b": 10.442, "c": 6.806, "beta": 90.48}, "sites": [["Sr", "4e", 0, 0.0982, 0.25], ["Sr", "8f", 0.1221, 0.3704, 0.5381], ["Al", "8f", 0.205, 0.1234, 0.9189], ["As", "8f", 0.116, 0.3245, 0.0245], ["As", "8f", 0.159, 0.0822, 0.5741]], "relaxed_in": "r²SCAN+rVV10", "starting_structure": "a calculated one from the Materials Project"}, "values": {"host_band_gap_eV": 1.78, "stable_charges": [0, -1], "further_charges_may_be_stable": true, "transition_levels": [{"charges": "0/-1", "above_valence_band_eV": 0.19, "below_conduction_band_eV": 1.59}], "formation_energy_with_fermi_level_at_valence_band_top_eV": {"+1": 3.32, "0": 2.54, "-1": 2.73}, "formation_energy_with_fermi_level_in_mid_gap_eV": 1.84, "growth_for_these_energies": {"favours_the_defect": "most", "chemical_potentials_from_elements_at_0_K_eV": {"C": 0.0, "As": -1.2}, "in_equilibrium_with": ["elemental C", "solid Sr₃AlAs₃ from the Materials Project", "solid Al₄C₃ from the Materials Project"]}, "unpaired_electrons": {"0": 1, "-1": 0}}, "ground_state": {"method": "r²SCAN+rVV10", "program": "our DFT code", "energy_above_hull_meV_per_atom": 0, "magnetic_order": "none"}, "notes_on_the_results": {"notes": ["Aligned by the mean electrostatic potential, HSE06's valence-band top lies 0.19 eV below r²SCAN+rVV10's, and its conduction-band bottom 0.12 eV above r²SCAN+rVV10's, whose gap is 1.46 eV with the supercell's settings. Unless it is said below, a deep level stays put while those edges move, so its depth changes by that edge's shift.", "At the level (0/−1) the hole is localised on a single C (one with 2 Al and 4 Sr neighbours), though it is at the point of spreading. Its energy is taken from the orbital that it empties, in the distorted cell with that orbital filled, since r²SCAN would spread it out, and moves with the valence-band top from r²SCAN to HSE06. In our tests holes that spread this far over their neighbours came out 0.2 to 0.3 eV too deep in a cell of the usual size. So this acceptor may really be shallow. It isn't known whether the defect can turn positive, since no starting structure put a second hole into the first one's distortion.", "At a charge of −1, it has 2 Al at 1.99 Å and 4 Sr at 2.89 to 2.91 Å, where As had 2 Al at 2.47 Å and 4 Sr at 3.06 to 3.10 Å. At a charge of 0 the defect has the localised hole. 45% of its orbital is on one C, with 10% on one As nearby. The C's 2 bonds to Al, of 1.99 Å, lengthen by 0.02 Å, and its 4 bonds to Sr, of 2.89 to 2.91 Å, change by between −0.06 and +0.26 Å. The C moves 0.18 Å relative to those neighbours.", "At a charge of +1 it or the atoms near it can rearrange, but the best such structure that was found misses being stable by 0.78 eV where it comes nearest: it has 1 Al at 1.94 Å, 1 As at 2.20 Å and 3 Sr at 2.65 to 2.83 Å, where As had 2 Al at 2.47 Å and 4 Sr at 3.06 to 3.10 Å (of which 1 Sr is now 3.45 Å away and 1 Al is now 4.14 Å away), and lies 1.2 Å off the site.", "The following capture's numbers are only for information, and aren't settled, since the carrier is loosely trapped, and in GaN such a one's emission came out 0.8 eV too low. At a charge of 0 the defect can capture an electron from the conduction-band bottom, which frees 1.59 eV. The atoms then move, by 2.6 amu^½ Å in mass-weighted distance, and give 0.34 eV to phonons, so the emission peaks at 1.25 eV. Of that relaxation, 0.08 eV is the correction for the cell's size, mostly for the ions' polarisation beyond it. The motion and its forces are only those within the cell. By the forces that set off that motion, the phonons' mean energy is 32 meV, and so the Huang–Rhys factor is 11. That makes the band 0.25 eV wide at half its height in the cold, and 0.33 eV at 300 K. The two states' parabolas cross 1.1 eV up, which is the classical barrier to capture without light. Any error in HSE06's gap passes into these energies."]}, "run_times": {"this_property": ["Our DFT code, r²SCAN single point (18 atoms, 24 k-points): 7 s on 4 vCPUs (AMD EPYC).", "Our DFT code, r²SCAN single point (18 atoms, 90 k-points): 14 s on 16 vCPUs (AMD EPYC).", "Our DFT code, r²SCAN single point with band energies (18 atoms, 24 k-points, bands at 64 k-points): 16 s on 16 vCPUs (AMD EPYC).", "Our DFT code, r²SCAN single point with band energies, 2 runs (18 atoms): 12 s (24 k-points, bands at 5 k-points) and 27 s (50 k-points, bands at 4 k-points) on 4 vCPUs (AMD EPYC).", "Our DFT code, HSE06 single point with band energies (18 atoms, 36 k-points, bands at 1 k-point): 2.2 min on 32 vCPUs (AMD EPYC).", "Our DFT code, r²SCAN DFPT Γ-point phonons, permittivity and Born charges with their ground state (18 atoms, 30 k-points, further k-points of its own for the field's response): 7.4 min on 16 vCPUs (Intel Xeon).", "pydefect, finite-size charge corrections, 24 runs: 1 to 3 s each on 4 vCPUs, summing to 55 s.", "Its runs, timed or not, include those on the perfect crystal, and any on an element, but not those behind its hull of competing phases."]}}